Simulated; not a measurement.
{"formula": "Ni4AlSi", "space_group": "C2/m", "property": "orbital make-up of the electronic states", "method": {"name": "r²SCAN, with Löwdin's projections of the states", "program": "our DFT code", "known_error": "In our tests on 61 crystals, our DFT code and VASP agreed within 0.05 eV on a centre and 1 point on a share nine times in ten, but another choice of orbitals often changes a share by 10 to 60% of itself, and typically moves a centre by 0.1 eV, or by 0.3 for an early metal's d and 0.7 for a metal's p."}, "notes": ["Our DFT code projects the states on free atoms' orbitals, made orthogonal by Löwdin's method, and our own script averages over energy, so counts and shares are approximate.", "A shell's centre is the mean energy of the middle 80% of its filled states, over all its element's atoms, and its marks are the means around their 10% and 90% points. Its count includes its share of the bonds, so a formally empty shell has one too.", "Energies are from the Fermi level, and states are counted down to −12 eV, or −17 for Al 3p and Si 3p. A shell may have gaps between its marks, so its centre is a mean and needn't be a level. Weight in a distant band can pull a mark far out, and the centre too.", "Densities of states are of both spins, and are converged to about 5%, except beside narrow peaks and in dips. Those at the Fermi level are averaged over about 0.1 eV, so beside a steep edge they take in its tail.", "The rest of the states lies in shells that aren't named, such as most elements' outer s, or in no orbital, as between the atoms. Most metals' empty p shells aren't projected on, so their neighbours' counts and shares take in part of that weight."], "caution": "The crystal's structure or ground state is in some doubt; see the notes after the results.", "values": {"filled_shells": {"Ni 3d": {"electrons_per_atom": 8.9, "centre_eV": -2.11, "lower_mark_eV": -4.1, "upper_mark_eV": -0.7}, "Al 3p": {"electrons_per_atom": 2.5, "centre_eV": -4.59, "lower_mark_eV": -8.7, "upper_mark_eV": -1.5}, "Si 3p": {"electrons_per_atom": 3.0, "centre_eV": -5.33, "lower_mark_eV": -8.8, "upper_mark_eV": -1.9}}, "states_at_the_fermi_level_per_eV_per_atom": 0.56, "mean_states_per_eV_per_atom_in_ranges_from_the_fermi_level": {"−1.5 to 0 eV": 1.4, "−0.3 to 0 eV": 0.6, "0 to 0.3 eV": 0.48, "0 to 1.5 eV": 0.35}, "shares_at_the_fermi_level_percent": {"Ni 3d": 71, "Si 3p": 8, "Al 3p": 7, "the rest": 14}, "states_at_the_fermi_level_per_eV_per_atom_of_its_element": {"Ni 3d": 0.59, "Al 3p": 0.24, "Si 3p": 0.26}}, "structure": {"cell": {"a": 8.891, "b": 2.715, "c": 5.751, "beta": 109.07}, "sites": [["Ni", "4i", 0.336, 0, 0.1847], ["Ni", "4i", 0.3482, 0, 0.6573], ["Al", "2a", 0, 0, 0], ["Si", "2c", 0, 0, 0.5]], "relaxed_in": "r²SCAN", "starting_structure": "a calculated one from the Alexandria database"}, "ground_state": {"method": "r²SCAN", "program": "our DFT code", "energy_above_hull_meV_per_atom": 89, "magnetic_order": "none"}, "notes_on_the_results": {"notes": ["Within 1.5 eV of the Fermi level the density of states, per eV and atom and averaged over about 0.1 eV, is highest (2.64) at −0.85 eV. It stays above half of that from −1.38 to −0.58 eV. Within 1.5 eV of the Fermi level it is lowest (0.24) at the upper end of that range.", "The remaining notes are on the crystal's structure and ground state.", "The crystal lies 89 meV per atom above another structure of this formula, one built by analogy with a form of Ni₄AlGe, in space group Pmc2_1."]}, "run_times": {"this_property": ["Our DFT code, r²SCAN single point with density of states (6 atoms, 1,372 k-points, 7,500-point k-mesh for the density of states): 39 s on 16 vCPUs (Intel Xeon)."]}}